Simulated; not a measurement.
{"formula": "Zr4Ni", "space_group": "C2/m", "property": "Bader charges", "method": {"name": "r²SCAN, with Bader's analysis of the density", "program": "our DFT code", "known_error": "In our tests on over 100 crystals, our DFT code's and VASP's mean charges of an element differed by 0.01 e in the median, and by about 0.3 e at most, in perchlorates, where our DFT code's match a calculation with all the electrons."}, "notes": ["Sites are numbered by element in the order of the structure's list, and are given only where an element's atoms differ by 0.05 e or more.", "A Bader charge is not an oxidation state: in a salt it's usually smaller, and in an alloy it also counts how the atoms share the space.", "Our own script averages the atoms' charges, and gives any maximum of the density on a bond between two like atoms of a non-metal or metalloid to those atoms.", "Electrons between the atoms, as in an electride, count as an atom's unless the density has a maximum there."], "caution": "The crystal's structure or ground state is in some doubt; see the notes after the results.", "values": {"mean_charges_e": {"Zr": 0.4, "Ni": -1.61}, "charges_of_unlike_sites_e": {"Zr1": 0.25, "Zr2": 0.55}, "mean_basin_volumes_Å3": {"Zr": 20.4, "Ni": 20.6}}, "structure": {"cell": {"a": 10.928, "b": 3.245, "c": 7.683, "beta": 131.46}, "sites": [["Zr", "4i", 0.2389, 0, 0.818], ["Zr", "4i", 0.4232, 0, 0.6349], ["Ni", "2a", 0, 0, 0]], "relaxed_in": "r²SCAN", "starting_structure": "a calculated one from the Alexandria database"}, "ground_state": {"method": "r²SCAN", "program": "our DFT code", "energy_above_hull_meV_per_atom": 93, "magnetic_order": "antiferromagnetic"}, "notes_on_the_results": {"notes": ["The remaining notes are on the crystal's structure and ground state.", "The crystal's relaxation began in space group I4/m with 5 atoms in the primitive cell, and didn't keep that symmetry.", "Another structure of this formula, one built by analogy with a form of Zr₄Pd, in space group I4/mmm, lies 29 meV per atom below the crystal.", "DFT often gives a metal weak moments that the real one lacks, so this one's may not be real.", "Against the structure on which the magnetic orders were first compared, the lowest one's relaxation strains the crystal by up to 4.5% and shifts atoms by up to 0.12 Å."]}, "run_times": {"this_property": ["Our DFT code, r²SCAN single point with Bader charges (10 atoms, 768 k-points, spin-polarised): 89 s on 16 vCPUs (Intel Xeon)."]}}